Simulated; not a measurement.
{"formula": "Ca4Bi2O9", "space_group": "P-3c1", "property": "Seebeck coefficient against doping and temperature", "of": {"carriers": "electrons"}, "method": {"name": "Boltzmann equation at a constant relaxation time, on HSE06's bands with spin–orbit coupling, as our own script fitted them to its levels and r²SCAN's", "program": "The DFT code and BoltzTraP2 26.3.1", "known_error": "In our only tests with gaps over 1 eV in r²SCAN, on three oxides and TiCoSb, whose gaps reach 2.2 eV, it fell short of all 14 measured coefficients, typically by a third."}, "notes": ["BoltzTraP2 interpolated the bands from 57 k-points that symmetry leaves distinct, and misses further points near the edges by about 4 meV.", "Each mass is that of one parabolic band with as many electrons and the same conductivity or Seebeck coefficient.", "The values without an axis are for grains of all orientations side by side.", "While one sign of carrier conducts, the coefficient depends on how the relaxation time changes with energy, and not on its length. The second set of values has scattering in proportion to the density of states, which in doped crystals missed measurements by more, nearly always falling short, and sometimes had the wrong sign.", "The highest power factor is sought among the dopings of 10¹⁷ to 10²¹ per cm³ that give the coefficient the carriers' own sign, and leave the Fermi level within 0.5 eV of the gap.", "Doping only moves the Fermi level in the static crystal's bands, which is crude at 10²¹ per cm³. Phonon drag and polarons are left out, and whether the crystal can be so doped or so heated isn't calculated.", "The remaining notes are on the crystal's structure and ground state.", "The gap in r²SCAN is typically 20 to 30% too narrow, by our tests."], "caution": "Some of these results are doubtful; see the notes after them.", "values": {"net_doping_per_cm3": [1e+18, 1e+19, 1e+20, 1e+21], "seebeck_coefficient_microvolt_per_K": {"300 K": [-406, -217, -74, -12], "600 K": [-501, -305, -129, -22], "900 K": [-554, -356, -170, -35]}, "seebeck_coefficient_with_scattering_by_density_of_states_microvolt_per_K": {"300 K": [-350, -166, -46, 18], "600 K": [-444, -250, -83, 30], "900 K": [-495, -298, -114, 30]}, "seebeck_coefficient_by_axis_microvolt_per_K": {"a": {"300 K": [-406, -216, -70, -13], "600 K": [-497, -301, -126, -26], "900 K": [-551, -354, -170, -39]}, "c": {"300 K": [-408, -219, -83, -9], "600 K": [-508, -313, -134, -15], "900 K": [-558, -361, -171, -27]}}, "conductivity_over_relaxation_time_1e18_per_ohm_m_s": {"300 K": [0.053, 0.52, 4.8, 24], "600 K": [0.049, 0.49, 4.5, 23], "900 K": [0.044, 0.44, 4.1, 20]}, "conductivity_over_relaxation_time_by_axis_1e18_per_ohm_m_s": {"a": {"300 K": [0.054, 0.54, 4.8, 24], "600 K": [0.049, 0.49, 4.4, 23], "900 K": [0.044, 0.44, 4.0, 20]}, "c": {"300 K": [0.05, 0.49, 4.9, 24], "600 K": [0.048, 0.48, 4.7, 22], "900 K": [0.045, 0.45, 4.2, 20]}}, "fermi_level_above_the_conduction_band_bottom_eV": {"300 K": [-0.06, 0.01, 0.14, 0.5], "600 K": [-0.17, -0.05, 0.12, 0.48], "900 K": [-0.31, -0.13, 0.09, 0.45]}, "conductivity_mass_in_electron_masses": {"300 K": [0.53, 0.54, 0.59, 1.2], "600 K": [0.57, 0.58, 0.62, 1.2], "900 K": [0.64, 0.64, 0.69, 1.4]}, "seebeck_mass_in_electron_masses": {"300 K": [0.51, 0.51, 0.55, 0.39], "600 K": [0.53, 0.53, 0.53, 0.37], "900 K": [0.53, 0.53, 0.53, 0.39]}, "highest_power_factor_over_relaxation_time_1e10_W_per_m_K2_s": {"300 K": 3.0, "600 K": 7.7, "900 K": 12}, "doping_at_that_power_factor_per_cm3": {"300 K": 4e+19, "600 K": 8e+19, "900 K": 1e+20}, "seebeck_coefficient_at_that_power_factor_microvolt_per_K": {"300 K": -120, "600 K": -147, "900 K": -162}, "gap_of_these_bands_eV": 3.18}, "structure": {"cell": {"a": 5.753, "c": 15.122}, "sites": [["Ca", "4d", "1/3", "2/3", 0.0227], ["Ca", "4d", "1/3", "2/3", 0.3075], ["Bi", "4c", 0, 0, 0.1451], ["O", "6f", 0.2689, 0, 0.25], ["O", "12g", 0.0387, 0.3432, 0.9125]], "relaxed_in": "r²SCAN", "starting_structure": "a calculated one from the Alexandria database"}, "ground_state": {"method": "r²SCAN", "program": "dft", "energy_above_hull_meV_per_atom": 7, "magnetic_order": "none"}, "notes_on_the_results": {"notes": ["The bands are r²SCAN's, corrected by a fit to HSE06's own levels at 45 k-points. Near the edges the fit misses a point that is left out of it by about 14 meV, on average.", "The bands have a gap of 3.18 eV, against a gap of 2.12 eV in r²SCAN with spin–orbit coupling.", "Within 0.3 eV of their bottom, the conduction bands have minima at Γ (one valley). Near the valence band's top the fit misses one of HSE06's own levels by 72 meV.", "The remaining notes are on the crystal's structure and ground state.", "The crystal lies 7 meV per atom above another structure of this formula, one built by analogy with a form of Ca₄Nb₂O₉, in space group P2_1/c."]}, "run_times": {"this_property": ["r²SCAN+SOC single point with band energies, 5 runs (30 atoms, 36 k-points): from 17 s (bands at 3 k-points) to 46 s (bands at 36 k-points) on 16 vCPUs (AMD EPYC), summing to 2.7 min.", "Gaussian-process model of a hybrid's correction to the bands, 4 runs: 1 s each on 4 vCPUs (AMD EPYC), summing to 4 s.", "HSE06+SOC single point with band energies, 7 runs (30 atoms, 9 k-points, bands at 6 k-points, light settings): 98 s to 2.1 min each on 32 vCPUs (AMD EPYC), summing to 13 min.", "BoltzTraP2, band interpolation and Boltzmann transport (30 atoms, 34 bands, 57 irreducible k-points): 5 s on 4 vCPUs (AMD EPYC).", "BoltzTraP2, band interpolation and search for valleys (30 atoms, 34 bands, 57 irreducible k-points): 2 s on 4 vCPUs (AMD EPYC).", "Together these used 7.9 vCPU-hours."]}}